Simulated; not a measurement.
{"formula": "Hf2Cr4Ge3C3", "space_group": "C2/c", "property": "Bader charges", "method": {"name": "r²SCAN, with Bader's analysis of the density", "program": "our DFT code", "known_error": "In our tests on over 100 crystals, our DFT code's and VASP's mean charges of an element differed by 0.01 e in the median, and by about 0.3 e at most, in perchlorates, where our DFT code's match a calculation with all the electrons."}, "notes": ["A Bader charge is not an oxidation state: in a salt it's usually smaller, and in an alloy it also counts how the atoms share the space.", "Our own script averages the atoms' charges, and gives any maximum of the density on a bond between two like atoms of a non-metal or metalloid to those atoms.", "Electrons between the atoms, as in an electride, count as an atom's unless the density has a maximum there.", "The values leave out spin–orbit coupling.", "The remaining notes are on the crystal's structure and ground state.", "r²SCAN puts the magnetic metals Cr, Fe and Co too low in energy beside many of their compounds, so one that has been made can seem unstable, most of all where that element is among its competing phases.", "r²SCAN can give a metal moments that are too large, or that the real one lacks, and can choose the wrong order."], "values": {"mean_charges_e": {"Hf": 1.81, "Cr": 1.03, "Ge": -0.82, "C": -1.76}, "mean_basin_volumes_Å3": {"Hf": 12.4, "Cr": 9.5, "Ge": 18.9, "C": 11.2}}, "structure": {"cell": {"a": 9.219, "b": 5.32, "c": 12.874, "beta": 103.79}, "sites": [["Hf", "8f", 0.0464, 0.0818, 0.8933], ["Cr", "8f", 0.1107, 0.4141, 0.0819], ["Cr", "8f", 0.2239, 0.4181, 0.4181], ["Ge", "4e", 0, 0.5113, 0.25], ["Ge", "8f", 0.2028, 0.1187, 0.2498], ["C", "4c", 0.25, 0.25, 0], ["C", "8f", 0.0854, 0.2561, 0.5]], "relaxed_in": "r²SCAN", "starting_structure": "a calculated one from the Open Quantum Materials Database"}, "ground_state": {"method": "r²SCAN", "program": "our DFT code", "energy_above_hull_meV_per_atom": 47, "magnetic_order": "antiferromagnetic"}, "run_times": {"this_property": ["Our DFT code, r²SCAN single point with Bader charges (24 atoms, 288 k-points, spin-polarised): 4.2 min on 16 vCPUs (Intel Xeon)."]}}